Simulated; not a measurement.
{"material": "amorphous SiO₂/largely crystalline HfO₂ with an oxide layer of 75% Dy and 25% Y", "family": "dipole layers between amorphous silica and largely crystalline hafnia", "design": {"dopant": "Y", "codopant": "Dy", "share": 75}, "added_cations_1e14_per_cm2": {"Dy": 5.44, "Y": 1.81}, "method": "Learned potentials made this structure. NEP89 quenched the two films, and PET-MAD relaxed them, and then, with every mass set to 25 u, melted the middle of the stack at 5000 K, held it at 3200 K for 4.5 ps, cooled it to 1400 K in 9 ps and then to 100 K, and relaxed it. r²SCAN in our DFT code at 500 eV (PAW, Γ point, dipole correction) then relaxed it for up to 12 steps, towards 0.12 eV/Å. Atoms tagged 0 stayed where the potentials put them, and those tagged 2 moved as one body. The undoped stacks' and crystalline oxides' values were calculated beforehand in our DFT code, with the same PAW files. A threshold shift is the vacuum step of a blank, which is the same stack with a layer of HfO₂, less this stack's. The learned potential is poor for open 4f shells, so it melted Y in place of Dy, and only the DFT relaxation tells the two apart. There Dy is trivalent, with its 4f electrons held in the core, so their levels are left out of the gap.", "check_against_measurements": "This method missed its check: for six elements, differences between mean shifts were 0.32 V off, where 0.25 was allowed and predicting no change gives 0.44. That supports a large change's direction, and not its size. The other quantities are unchecked. Measured with Dy alone, in other stacks: about −0.25 V from a 1 nm cap, of which an unknown share reached the interface (Van Elshocht et al., Journal of Vacuum Science and Technology B 27, 209, 2009). Measured with Y alone, in other stacks: −0.14 V for 0.1 nm of its oxide, and −0.22 V for 0.7 nm (Zheng et al., IEEE Transactions on Electron Devices, 2022).", "limits": "There is no silicon channel, gate metal or fixed charge, and the layer was put at the interface by hand. The potentials have no explicit long-range electrostatics. PET-MAD's energies favour large dipoles more than r²SCAN's do, so it probably exaggerates differences between layers. The slab's free faces can set its gap. The melt's height is fixed by an assumed volume for each oxide, which the added thickness mostly repeats.", "note": "This is one small glass. Its step scatters from glass to glass by 0.6 to 1.2 V, depending on the layer, so only the mean of many is a prediction. A state's shares are as our DFT code divides it among the atoms, and another division would give other shares.", "caution": "Some of these results are doubtful; see the notes after them.", "zero_of_the_shifts": "The blank only adds HfO₂ to HfO₂, which should shift nothing, yet its vacuum step lies 0.26 ± 0.05 V from that of the stack with no layer, for an unknown cause. So the zero of these shifts is unsure by about that much, and those from the blank were mostly more negative than the measured ones.", "threshold_shift_of_all_cells_V": {"mean": -0.321, "standard_error": 0.068, "cells": 128, "mean_from_the_stack_with_no_layer": -0.056}, "r2SCAN": {"vacuum_step_hafnia_less_silica_eV": -1.313, "slab_gap_eV": 3.751, "highest_filled_state_shares": {"Si": 0.0, "O": 0.94, "Hf": 0.06, "Dy": 0.0, "Y": 0.0}, "lowest_empty_state_shares": {"Si": 0.0, "O": 0.48, "Hf": 0.51, "Dy": 0.01, "Y": 0.0}, "threshold_shift_V": 0.152, "largest_force_left_eV_per_angstrom": 0.078, "dopants": {"Dy": {"effective_coordination_number": 5.49, "oxygen_bond_angstrom": 2.266, "share_of_its_oxygens_on_Si": 0.39, "share_of_its_oxygens_on_Hf": 0.77}, "Y": {"effective_coordination_number": 5.38, "oxygen_bond_angstrom": 2.275, "share_of_its_oxygens_on_Si": 0.42, "share_of_its_oxygens_on_Hf": 0.58}}, "Si_O_Si_bridges": 40, "oxygens_on_one_Si": 16, "O_O_bonds": 0}, "structure_from_the_learned_potentials": {"cell_angstrom": [10.5, 10.5, 29.0], "elements": "Si Si O O Si O Si O Si Si O O O O O O Si O O Si O O Si O O O O O Si O O O O Si O O Si Si O O Si O Si Si O O Si Si O O O O O O Si O O O O O O O Si O O Si O Si Si O O Si O O O O O O Hf O Hf O O O Hf O O O O O O O Hf O O Hf O O O Hf O Hf Hf Hf Hf O Hf O Hf Hf O Hf O O O O O Hf O O Hf Hf O O Hf Hf O O O O O O O O O Hf Hf O O O Hf O Hf Hf O O Dy Dy O Dy O Y O O Dy O O Y O O Dy O O Dy", "tags": "01010000111000011101111001001111111001100001110001010110001110011110111022211112211121111122122211112122122121122121211221212111121112221121111211111111111111111111", "positions_angstrom": [[4.026, 0.804, 5.971], [7.414, 3.461, 11.892], [7.85, 9.579, 5.125], [7.792, 6.059, 9.639], [6.425, 9.243, 5.883], [7.815, 1.216, 8.339], [9.622, 6.257, 5.8], [5.628, 2.714, 8.618], [4.592, 7.817, 10.824], [2.347, 1.609, 11.104], [1.384, 7.162, 14.3], [0.784, 2.546, 5.28], [5.471, 4.987, 5.331], [0.204, 5.222, 5.1], [9.85, 6.064, 7.419], [5.556, 7.617, 9.486], [6.754, 1.842, 9.439], [1.768, 9.691, 8.942], [6.724, 6.075, 7.392], [6.38, 6.302, 8.96], [10.082, 4.862, 9.647], [1.672, 5.531, 11.912], [1.676, 5.681, 13.561], [9.876, 7.841, 5.453], [8.093, 5.905, 5.291], [3.28, 8.79, 10.716], [2.8, 4.302, 5.219], [1.184, 4.244, 7.293], [8.982, 5.625, 10.593], [6.226, 0.65, 10.349], [1.733, 5.961, 9.187], [2.285, 1.719, 9.444], [4.317, 2.6, 19.268], [4.607, 3.959, 8.937], [5.549, 5.076, 9.538], [3.598, 0.368, 7.504], [8.024, 10.09, 8.248], [2.592, 5.496, 10.512], [5.421, 8.446, 12.037], [4.524, 2.376, 5.815], [1.084, 0.961, 5.583], [5.212, 10.276, 5.499], [9.383, 9.387, 5.695], [9.325, 8.625, 10.863], [0.508, 8.89, 16.493], [3.867, 1.556, 11.682], [1.238, 4.073, 5.681], [2.177, 0.593, 8.293], [4.113, 4.438, 7.472], [7.377, 3.82, 16.357], [6.049, 7.687, 5.484], [3.342, 4.066, 10.052], [2.629, 0.649, 5.102], [8.482, 9.23, 9.597], [5.959, 4.684, 16.458], [6.734, 9.429, 7.485], [9.28, 9.691, 7.3], [1.032, 0.646, 7.171], [7.549, 2.91, 10.367], [1.524, 2.724, 11.911], [1.644, 0.178, 11.438], [10.432, 10.447, 5.002], [4.257, 4.004, 5.914], [7.985, 2.382, 12.965], [8.704, 4.561, 11.838], [1.796, 9.368, 10.501], [9.198, 7.058, 11.316], [0.467, 5.274, 8.313], [8.691, 9.8, 13.65], [8.809, 9.597, 12.05], [0.448, 8.558, 10.758], [6.55, 6.152, 5.798], [5.53, 9.766, 23.186], [7.996, 8.347, 21.844], [2.981, 9.89, 23.3], [8.644, 0.732, 16.942], [9.546, 2.641, 15.157], [0.24, 1.142, 21.261], [2.479, 8.52, 15.558], [0.004, 9.918, 23.343], [9.832, 1.343, 22.99], [3.107, 5.164, 14.184], [0.301, 8.234, 21.356], [7.562, 6.534, 19.835], [9.599, 4.681, 22.857], [5.222, 1.536, 14.083], [0.435, 1.107, 18.307], [0.895, 3.51, 16.782], [1.102, 6.606, 19.472], [0.292, 4.736, 21.204], [3.092, 6.547, 23.227], [8.02, 4.495, 21.673], [5.725, 1.255, 18.856], [0.596, 3.006, 23.136], [8.465, 6.373, 23.318], [6.752, 9.951, 21.617], [5.687, 1.089, 16.844], [2.867, 4.838, 17.782], [5.531, 4.779, 21.124], [2.66, 3.98, 15.875], [5.56, 1.291, 21.381], [0.846, 8.359, 18.506], [4.235, 8.23, 22.738], [1.925, 3.002, 21.611], [9.832, 7.327, 15.629], [2.748, 8.256, 21.324], [1.637, 9.953, 21.693], [9.447, 4.281, 18.309], [4.287, 1.043, 22.991], [9.517, 4.329, 16.195], [2.687, 8.147, 17.493], [9.657, 8.022, 22.895], [0.405, 6.433, 23.199], [5.494, 8.341, 21.037], [2.826, 4.795, 21.383], [1.768, 3.123, 19.581], [5.813, 1.734, 23.998], [4.17, 4.681, 19.353], [8.903, 5.731, 15.016], [8.683, 2.953, 23.699], [6.961, 6.322, 21.8], [0.903, 4.774, 18.588], [8.071, 0.863, 22.269], [2.172, 10.369, 15.103], [4.355, 4.93, 22.892], [7.667, 8.205, 18.762], [0.292, 6.077, 16.968], [0.668, 4.576, 14.21], [7.594, 2.156, 19.322], [3.512, 3.007, 23.061], [1.775, 9.8, 19.566], [5.947, 8.349, 17.808], [3.815, 6.471, 19.844], [5.584, 6.759, 23.174], [2.765, 1.138, 21.469], [1.719, 6.457, 21.629], [9.061, 0.73, 18.804], [7.148, 10.139, 19.545], [6.044, 4.286, 23.678], [2.815, 1.508, 17.094], [4.01, 0.854, 15.555], [5.935, 6.126, 15.775], [2.477, 1.252, 18.981], [6.873, 2.8, 22.759], [9.503, 9.194, 18.961], [5.988, 3.986, 12.327], [6.465, 8.151, 15.63], [7.642, 4.328, 19.35], [4.723, 3.765, 15.924], [7.402, 1.712, 15.223], [8.67, 8.357, 14.372], [5.623, 0.088, 12.269], [8.341, 7.72, 16.967], [4.19, 0.056, 19.154], [10.181, 2.922, 13.046], [9.784, 0.348, 14.176], [3.829, 6.394, 11.026], [0.431, 1.002, 16.055], [7.152, 10.262, 14.037], [4.409, 9.224, 15.358], [4.13, 3.256, 13.073], [2.752, 2.393, 14.7], [5.807, 4.815, 18.138], [4.184, 8.387, 19.13]]}, "structure_after_r2SCAN": {"cell_angstrom": [10.5, 10.5, 29.0], "elements": "Si Si O O Si O Si O Si Si O O O O O O Si O O Si O O Si O O O O O Si O O O O Si O O Si Si O O Si O Si Si O O Si Si O O O O O O Si O O O O O O O Si O O Si O Si Si O O Si O O O O O O Hf O Hf O O O Hf O O O O O O O Hf O O Hf O O O Hf O Hf Hf Hf Hf O Hf O Hf Hf O Hf O O O O O Hf O O Hf Hf O O Hf Hf O O O O O O O O O Hf Hf O O O Hf O Hf Hf O O Dy Dy O Dy O Y O O Dy O O Y O O Dy O O Dy", "tags": "01010000111000011101111001001111111001100001110001010110001110011110111022211112211121111122122211112122122121122121211221212111121112221121111211111111111111111111", "positions_angstrom": [[4.026, 0.804, 5.971], [7.447, 3.506, 11.826], [7.85, 9.579, 5.125], [7.809, 6.049, 9.634], [6.425, 9.243, 5.883], [7.815, 1.216, 8.339], [9.622, 6.257, 5.8], [5.628, 2.714, 8.618], [4.645, 7.769, 10.842], [2.336, 1.606, 11.062], [1.412, 7.129, 14.082], [0.784, 2.546, 5.28], [5.471, 4.987, 5.331], [0.204, 5.222, 5.1], [9.85, 6.064, 7.419], [5.567, 7.609, 9.479], [6.761, 1.849, 9.426], [1.89, 9.66, 8.937], [6.724, 6.075, 7.392], [6.398, 6.298, 8.956], [10.101, 4.847, 9.636], [1.631, 5.468, 11.805], [1.744, 5.634, 13.434], [9.876, 7.841, 5.453], [8.093, 5.905, 5.291], [3.404, 8.867, 10.811], [2.8, 4.302, 5.219], [1.184, 4.244, 7.293], [9.016, 5.641, 10.568], [6.254, 0.642, 10.329], [1.747, 5.976, 9.131], [2.221, 1.734, 9.416], [4.563, 2.538, 19.029], [4.622, 3.963, 8.925], [5.555, 5.081, 9.534], [3.598, 0.368, 7.504], [8.024, 10.09, 8.248], [2.585, 5.478, 10.446], [5.515, 8.306, 12.07], [4.524, 2.376, 5.815], [1.084, 0.961, 5.583], [5.212, 10.276, 5.499], [9.383, 9.387, 5.695], [9.422, 8.606, 10.749], [0.604, 8.881, 16.153], [3.87, 1.58, 11.578], [1.238, 4.073, 5.681], [2.177, 0.593, 8.293], [4.113, 4.438, 7.472], [7.443, 3.823, 16.121], [6.049, 7.687, 5.484], [3.357, 4.059, 10.032], [2.629, 0.649, 5.102], [8.499, 9.138, 9.516], [5.996, 4.655, 16.12], [6.734, 9.429, 7.485], [9.28, 9.691, 7.3], [1.032, 0.646, 7.171], [7.57, 2.936, 10.313], [1.496, 2.722, 11.82], [1.669, 0.157, 11.421], [10.432, 10.447, 5.002], [4.257, 4.004, 5.914], [7.997, 2.411, 12.879], [8.757, 4.571, 11.798], [1.885, 9.352, 10.496], [9.253, 7.071, 11.275], [0.467, 5.274, 8.313], [8.75, 9.847, 13.407], [8.96, 9.705, 11.828], [0.55, 8.493, 10.677], [6.55, 6.152, 5.798], [5.728, 9.632, 22.825], [8.194, 8.213, 21.482], [3.179, 9.756, 22.938], [8.756, 0.581, 16.649], [9.594, 2.642, 15.034], [0.451, 1.026, 20.906], [2.567, 8.523, 15.233], [0.202, 9.783, 22.981], [10.03, 1.209, 22.628], [3.195, 5.166, 14.006], [0.488, 8.085, 21.005], [7.654, 6.412, 19.465], [9.797, 4.546, 22.495], [5.298, 1.537, 13.872], [0.564, 0.981, 18.002], [0.9, 3.558, 16.643], [1.476, 6.503, 19.204], [0.479, 4.613, 20.793], [3.29, 6.413, 22.866], [8.218, 4.361, 21.311], [5.861, 1.136, 18.588], [0.794, 2.872, 22.775], [8.663, 6.239, 22.956], [6.95, 9.817, 21.255], [5.814, 1.078, 16.571], [2.91, 4.837, 17.519], [5.767, 4.544, 20.796], [2.665, 3.887, 15.669], [5.758, 1.157, 21.019], [0.912, 8.134, 18.1], [4.433, 8.095, 22.376], [2.123, 2.868, 21.249], [9.892, 7.347, 15.33], [2.946, 8.122, 20.962], [1.835, 9.819, 21.332], [9.472, 4.33, 18.124], [4.485, 0.909, 22.629], [9.55, 4.338, 16.021], [2.789, 8.007, 17.1], [9.855, 7.888, 22.533], [0.603, 6.298, 22.837], [5.636, 8.333, 20.659], [3.024, 4.66, 21.021], [1.954, 3.016, 19.245], [6.011, 1.599, 23.637], [4.218, 4.579, 19.015], [9.082, 5.692, 14.727], [8.881, 2.818, 23.337], [7.159, 6.187, 21.438], [0.936, 4.689, 18.433], [8.269, 0.729, 21.907], [2.267, 10.405, 14.949], [4.553, 4.796, 22.53], [7.687, 8.082, 18.385], [0.259, 6.271, 16.941], [0.83, 4.502, 14.177], [7.772, 2.017, 18.983], [3.709, 2.873, 22.7], [1.915, 9.611, 19.194], [5.958, 8.285, 17.469], [4.27, 6.349, 19.681], [5.782, 6.625, 22.813], [2.963, 1.004, 21.108], [1.917, 6.323, 21.268], [9.184, 0.545, 18.496], [7.293, 10.016, 19.19], [6.241, 4.152, 23.317], [2.944, 1.724, 16.838], [4.101, 0.889, 15.337], [6.014, 6.077, 15.405], [2.575, 1.121, 18.648], [7.07, 2.666, 22.397], [9.597, 8.995, 18.61], [6.053, 4.101, 12.24], [6.484, 8.12, 15.258], [7.581, 4.182, 19.009], [4.79, 3.712, 15.56], [7.477, 1.674, 15.023], [8.8, 8.372, 14.05], [5.514, 0.008, 12.174], [8.324, 7.715, 16.567], [4.28, -0.039, 18.681], [10.186, 2.938, 12.94], [9.798, 0.439, 13.934], [3.78, 6.408, 10.992], [0.478, 0.956, 15.78], [7.203, 10.236, 13.808], [4.485, 9.259, 14.999], [4.222, 3.306, 12.941], [2.792, 2.352, 14.438], [5.814, 4.79, 17.774], [4.18, 8.262, 18.819]]}, "notes_on_the_results": {"known_limit": "Where our DFT code holds a lanthanide's 4f shell in the core, it uses pslibrary's PAW files with an added f projector. That projector was set by agreement with VASP, so a repeat in VASP isn't wholly independent. "}, "run_times": ["melt and quench of 2 cells with the learned potential PET-MAD, 64 runs (164 atoms): 2,912 to 4,964 s each on 4 vCPUs (AMD EPYC, Intel Xeon).", "r²SCAN relaxation in our DFT code, 128 runs (164 atoms): 131 to 1,145 s each on 16 vCPUs (AMD EPYC, Intel Xeon).", "HSE06 single point in our DFT code, 4 runs (164 atoms): 548 to 1,209 s each on 16 vCPUs (AMD EPYC, Intel Xeon)."]}